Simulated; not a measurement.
{"property": "binding energies and charge levels of a defect pair", "host": "monoclinic ZrO₂", "formula": "ZrO2", "space_group": "P2_1/c", "defect": "F on a site of O next to a vacancy of O", "symbol": "F_O–v_O", "method": "The defects' values and the gaps are calculated by DFT, and not measured. The main ones are the hybrid HSE06's, with PBE0's and r²SCAN's beside them where those were obtained. The program is the DFT code, a plane-wave PAW code, at 420 eV, with one mean-value k-point in each supercell. In every functional the cell is held at r²SCAN's lattice, and the host's sites and the distances between them are r²SCAN's. At each charge r²SCAN relaxed many starts in the small cell (sites, bonds made or broken, spins and random moves), and the best of those in the main cell. HSE06 then relaxed the best few at the charges that might be stable, with further starts where a carrier might settle on one atom. PBE0, whose gap is wider, relaxed HSE06's lowest states again. Charged cells have Kumagai and Oba's correction (Phys. Rev. B 89, 195205), by our own code, with the static permittivity. Band edges are the perfect crystal's in the same functional, a hybrid's from a coarse mesh plus r²SCAN's change to a fine one, and they aren't shifted to the measured gap. As a check of the size, r²SCAN's lowest structures were relaxed again in the large cell. There is no spin–orbit coupling, dispersion term or vibrational energy. Each run's spin is collinear and fixed. Open shells with no net spin were tried only on dangling bonds in a covalent crystal, or where some moments had turned over by themselves. Holes on separate anions were mostly tried only with parallel spins, so their net spin is undecided.", "known_error": "Against 60 measured levels of pairs, most of them in Si and none a deep one in an oxide, this method's HSE06 missed by 0.09 eV on average and by at most 0.42, so close levels or spins may be in the wrong order, and 14 of the 60 came out metastable or at or beyond a band's edge. Against 18 measured binding energies HSE06 missed by 0.21 eV on average and by at most 0.74, nearly always binding too strongly. Other functionals' values weren't checked against measurements. Levels in wide-gap oxides and nitrides are probably less sure, since they move with the share of exact exchange. The large cell moved about 95% of r²SCAN's levels and bindings by 0.09 eV or less, though it tends to move a layered host's further. Searching 61 defects again, with three times the random moves, found a lower state in HSE06 for 5 of them, by 0.2 to 0.5 eV, and at 7 of 183 stable charges.", "definitions": "The two parts are nearest neighbours of their kinds of site, and an interstitial lies beside its partner or on an atom beside it. A binding energy is the separate parts' energy less the pair's, so it's positive where they attract. At a fixed charge the parts share it in the cheapest way that their counted states allow, which may leave a hole (h⁺) or an electron (e⁻) to the crystal. At a given Fermi level each has its own stable charge, and electrons come and go at that level. A neutral defect is the lowest of its neutral state and its charged ones with their carriers given to the crystal, at the band's edge or self-trapped. Each charge has the lowest sites, shape and spin that were found for it, so a level may join states on unlike sites. Levels are thermodynamic. Stable charges, structures and unlabelled values are HSE06's. A level at or just beyond an edge is of a localised state, and may lie inside the real gap, above all where HSE06's is too narrow. Another functional's values are for the same charges, from its own valence band, and may lie outside its own gap. They're left out where no such state was obtained in it, or its lowest isn't counted. A state isn't counted if a carrier has over 30% of its weight spread on the far half of the atoms, so shallow, hydrogen-like levels are missing, and such a donor or acceptor shows as charged across the gap. Nor is one in which the host breaks down at an extreme charge, by joining its anions with more holes than the parts bring or by further atoms leaving their sites, though most that have a milder charge's shape do count, as do most pairs with v_O at +2. Such states weren't searched in full. A state's energy is its cell's less the perfect cell's, with its electrons exchanged at the valence band's top and no reservoir for its atoms. Its nearest atoms are in Å from its middle. An atom's moment is the spin in its share of the cell, which can be a neighbour's dangling bond's. A small v is a vacancy.", "band_gap_eV": {"HSE06": 5.21, "PBE0": 5.97, "r2SCAN": 4.16}, "binding_energies": {"at_fixed_charge": [{"reaction": "F_O(+1) + v_O(+2) → F_O–v_O(+3)", "binding_eV": {"HSE06": -0.3, "PBE0": -0.3, "r2SCAN": -0.3, "r2SCAN_in_the_large_cell": -0.32}}, {"reaction": "F_O(+1) + v_O(+1) → F_O–v_O(+2)", "binding_eV": {"HSE06": -0.2, "PBE0": -0.2, "r2SCAN": -0.2, "r2SCAN_in_the_large_cell": -0.2}}, {"reaction": "F_O(+1) + v_O(0) → F_O–v_O(+1)", "binding_eV": {"HSE06": 0.02, "PBE0": 0.02, "r2SCAN": 0.02, "r2SCAN_in_the_large_cell": 0.02}}, {"reaction": "F_O(+1) + v_O(-1) → F_O–v_O(0)", "binding_eV": {"HSE06": 0.3, "PBE0": 0.3, "r2SCAN": 0.28, "r2SCAN_in_the_large_cell": 0.28}}, {"reaction": "F_O(0) + v_O(-1) → F_O–v_O(-1)", "binding_eV": {"HSE06": 0.32, "PBE0": 0.33}}], "by_fermi_level_in_HSE06": [{"fermi_level": "the host's own trapped hole's", "reaction": "F_O(+1) + v_O(+2) → F_O–v_O(+3)", "binding_eV": {"HSE06": -0.3}}, {"fermi_level": "mid-gap", "reaction": "F_O(+1) + v_O(+2) → F_O–v_O(+3)", "binding_eV": {"HSE06": -0.3}}, {"fermi_level": "the conduction band's bottom", "reaction": "F_O(0) + v_O(-1) → F_O–v_O(-1)", "binding_eV": {"HSE06": 0.32}}], "between_neutral_defects_in_HSE06": {"binding_eV": {"HSE06": 0.4}, "with_their_carriers_in_the_crystal": []}, "further_apart_in_r2SCAN": {"charge": 3, "about": "Some pairings beyond nearest neighbours, on the nearest pair's kinds of site, each relaxed once at its spin, with no search. A negative energy means that it's bound more strongly.", "pairings": [{"sites_apart_Å": 3.97, "energy_above_the_nearest_pair_eV": {"r2SCAN": -0.09}}, {"sites_apart_Å": 4.03, "energy_above_the_nearest_pair_eV": {"r2SCAN": -0.13}}, {"sites_apart_Å": 4.81, "energy_above_the_nearest_pair_eV": {"r2SCAN": 0.02}}, {"sites_apart_Å": 5.03, "energy_above_the_nearest_pair_eV": {"r2SCAN": 0.02}}]}}, "stable_charges_in_HSE06": [3, 2, 1, 0, -1], "charge_transition_levels": [{"transition": "(+3/+2)", "above_valence_band_eV": {"HSE06": 3.55, "PBE0": 3.94, "r2SCAN": 2.76, "r2SCAN_in_the_large_cell": 2.75}, "below_conduction_band_in_HSE06_eV": 1.65}, {"transition": "(+2/+1)", "above_valence_band_eV": {"HSE06": 3.81, "PBE0": 4.19, "r2SCAN": 3.12, "r2SCAN_in_the_large_cell": 3.11}, "below_conduction_band_in_HSE06_eV": 1.4}, {"transition": "(+1/0)", "above_valence_band_eV": {"HSE06": 4.7, "PBE0": 5.09, "r2SCAN": 3.88, "r2SCAN_in_the_large_cell": 3.88}, "below_conduction_band_in_HSE06_eV": 0.51}, {"transition": "(0/-1)", "above_valence_band_eV": {"HSE06": 5.05, "PBE0": 5.46, "r2SCAN": 4.21, "r2SCAN_in_the_large_cell": 4.23}, "below_conduction_band_in_HSE06_eV": 0.15}], "levels_at_or_just_beyond_an_edge_in_HSE06": [{"transition": "(-1/-2)", "above_valence_band_eV": {"HSE06": 5.22, "PBE0": 5.64, "r2SCAN": 4.35, "r2SCAN_in_the_large_cell": 4.35}, "below_conduction_band_in_HSE06_eV": -0.02, "below_conduction_band_in_PBE0_eV": 0.33}], "parts_alone": {"F_O": {"stable_charges_in_HSE06": [1, 0], "charge_transition_levels": [{"transition": "(+1/0)", "above_valence_band_eV": {"HSE06": 5.07, "PBE0": 5.48}, "below_conduction_band_in_HSE06_eV": 0.14}]}, "v_O": {"stable_charges_in_HSE06": [2, 1, 0, -1], "charge_transition_levels": [{"transition": "(+2/+1)", "above_valence_band_eV": {"HSE06": 3.66, "PBE0": 4.04, "r2SCAN": 2.86, "r2SCAN_in_the_large_cell": 2.86}, "below_conduction_band_in_HSE06_eV": 1.55}, {"transition": "(+1/0)", "above_valence_band_eV": {"HSE06": 4.03, "PBE0": 4.41, "r2SCAN": 3.33, "r2SCAN_in_the_large_cell": 3.33}, "below_conduction_band_in_HSE06_eV": 1.18}, {"transition": "(0/-1)", "above_valence_band_eV": {"HSE06": 4.97, "PBE0": 5.37, "r2SCAN": 4.14, "r2SCAN_in_the_large_cell": 4.15}, "below_conduction_band_in_HSE06_eV": 0.24}], "levels_at_or_just_beyond_an_edge_in_HSE06": [{"transition": "(-1/-2)", "above_valence_band_eV": {"HSE06": 5.28, "PBE0": 5.69, "r2SCAN": 4.4, "r2SCAN_in_the_large_cell": 4.41}, "below_conduction_band_in_HSE06_eV": -0.07, "below_conduction_band_in_PBE0_eV": 0.28}]}}, "states": [{"method": "HSE06", "charge": 3, "stable_for_fermi_levels_eV": [0.0, 3.55], "net_spin_μB": 0, "structure": "One F lies on a 3-fold site of O, with 3 Zr at 2.18 to 2.39 Å and 4 O at 2.53 to 2.78 Å. A 3-fold site of O is empty, 2.66 Å from the F.", "energy_eV": {"HSE06": 319.116}, "of_which_Kumagai_Oba_correction_eV": 0.528, "nearest_atoms": ["F -0.22 -0.42 1.24", "O 2.15 -0.02 -0.44", "Zr -2.05 -1.60 1.08", "Zr 1.07 1.29 0.77", "Zr 1.54 -1.27 -2.07", "Zr -1.71 1.60 -1.58", "O -0.70 2.03 0.24", "Zr 0.57 -1.15 3.37", "O 0.56 -0.26 -3.64", "O 2.02 0.05 2.30", "O -1.16 -2.18 2.94", "O -0.29 2.87 -2.28", "O -0.31 -2.11 -2.18", "O -0.75 -3.01 0.37", "O -2.58 -0.05 -0.31", "O -0.63 0.38 3.98", "O 2.05 2.64 -0.53", "O -2.20 0.07 -2.92", "O 1.62 -2.64 2.08"], "next_state_found": {"method": "HSE06", "higher_by_eV": {"HSE06": 0.1}, "net_spin_μB": 0, "structure": "One F lies on a 3-fold site of O, with 3 Zr at 2.18 to 2.33 Å and 4 O at 2.53 to 2.70 Å. A 3-fold site of O is empty, 2.64 Å from the F."}}, {"method": "HSE06", "charge": 2, "stable_for_fermi_levels_eV": [3.55, 3.81], "net_spin_μB": 1, "structure": "One F lies on a 3-fold site of O, with 3 Zr at 2.18 to 2.36 Å and 4 O at 2.51 to 2.79 Å. A 3-fold site of O is empty, 2.70 Å from the F. Its largest moments, in μB, are 0.27 on Zr, 0.18 on Zr and 0.18 on Zr.", "energy_eV": {"HSE06": 322.67}, "of_which_Kumagai_Oba_correction_eV": 0.198, "nearest_atoms": ["F -0.23 -0.42 1.26", "Zr -1.58 1.56 -1.57", "Zr 1.48 -1.18 -2.03", "Zr -2.05 -1.60 1.06", "Zr 1.07 1.24 0.67", "O 2.35 -0.05 -0.39", "Zr 0.58 -1.15 3.36", "O -0.72 2.10 0.31", "O 2.02 0.05 2.29", "O -1.16 -2.18 2.93", "O 0.60 -0.32 -3.75", "O -0.27 2.93 -2.29", "O -0.74 -3.01 0.36", "O -0.31 -2.14 -2.22", "O -0.63 0.39 3.97", "O -2.59 -0.06 -0.32", "O -2.18 0.05 -2.93", "O 2.07 2.63 -0.56", "O 1.63 -2.64 2.06"], "next_state_found": {"method": "HSE06", "higher_by_eV": {"HSE06": 0.06}, "net_spin_μB": 1, "structure": "One F lies on a 3-fold site of O, with 3 Zr at 2.18 to 2.29 Å and 4 O at 2.49 to 2.77 Å. A 3-fold site of O is empty, 2.69 Å from the F. Its largest moments, in μB, are 0.25 on Zr, 0.21 on Zr and 0.18 on Zr."}}, {"method": "HSE06", "charge": 1, "stable_for_fermi_levels_eV": [3.81, 4.7], "net_spin_μB": 0, "structure": "One F lies on a 3-fold site of O, with 3 Zr at 2.17 to 2.30 Å and 6 O at 2.50 to 2.81 Å. A 4-fold site of O is empty, 2.88 Å from the F.", "energy_eV": {"HSE06": 326.476}, "of_which_Kumagai_Oba_correction_eV": 0.019, "nearest_atoms": ["F 1.16 -0.18 0.84", "Zr -0.63 -1.39 0.57", "Zr -2.74 1.29 0.16", "Zr 2.50 1.40 0.09", "Zr -2.33 -0.87 -2.47", "Zr -0.04 1.75 -2.07", "Zr 2.01 -0.92 2.84", "O 3.44 0.26 1.76", "O -3.47 0.64 -1.73", "O -1.63 -2.32 -1.06", "O 0.27 -1.97 2.45", "O -0.75 0.25 -3.39", "O -1.58 0.24 1.74", "O 1.63 0.59 -1.69", "O -1.60 2.83 -1.07", "O 0.71 2.38 -0.14", "O 0.80 0.62 3.47", "O 0.71 -2.76 -0.17"], "next_state_found": {"method": "HSE06", "higher_by_eV": {"HSE06": 0.12}, "net_spin_μB": 0, "structure": "One F lies on a 3-fold site of O, with 3 Zr at 2.18 to 2.31 Å and 4 O at 2.50 to 2.76 Å. A 3-fold site of O is empty, 2.75 Å from the F."}}, {"method": "HSE06", "charge": 0, "stable_for_fermi_levels_eV": [4.7, 5.05], "net_spin_μB": 1, "structure": "One F lies on a 3-fold site of O, with 3 Zr at 2.14 to 2.27 Å and 3 O at 2.53 to 2.73 Å. A 4-fold site of O is empty, 3.37 Å from the F. Its largest moments, in μB, are 0.41 on Zr and 0.12 on Zr.", "energy_eV": {"HSE06": 331.172}, "of_which_Kumagai_Oba_correction_eV": 0, "nearest_atoms": ["F -1.44 -0.17 0.87", "Zr 0.00 1.30 0.02", "Zr 2.04 -1.30 0.52", "Zr -3.17 -1.39 0.54", "Zr 0.29 -0.89 -2.47", "Zr -0.54 -0.92 2.82", "Zr 2.55 1.74 -2.10", "O -0.88 0.63 -1.77", "O -2.29 -1.98 2.42", "O 0.93 0.24 1.75", "O 1.01 -2.35 -1.11", "O 1.85 0.23 -3.43", "O -1.76 0.60 3.46", "O 0.98 2.88 -1.12", "O -1.86 2.40 -0.20", "O -1.85 -2.76 -0.19", "O -3.73 0.14 -0.84", "O -4.16 0.22 1.78", "O 3.78 -0.18 0.85", "O 4.24 0.61 -1.78", "O 3.31 2.43 -0.20"], "next_state_found": {"method": "HSE06", "higher_by_eV": {"HSE06": 0.07}, "net_spin_μB": 1, "structure": "One F lies on a 3-fold site of O, with 3 Zr at 2.19 to 2.29 Å and 6 O at 2.49 to 2.83 Å. A 4-fold site of O is empty, 2.89 Å from the F. Its largest moments, in μB, are 0.24 on Zr and 0.24 on Zr."}}, {"method": "HSE06", "charge": -1, "stable_for_fermi_levels_eV": [5.05, 5.21], "net_spin_μB": 0, "structure": "One F lies on a 3-fold site of O, with 3 Zr at 2.13 to 2.27 Å and 3 O at 2.53 to 2.71 Å. A 4-fold site of O is empty, 3.40 Å from the F.", "energy_eV": {"HSE06": 336.225}, "of_which_Kumagai_Oba_correction_eV": 0.128, "nearest_atoms": ["F -1.45 -0.17 0.87", "Zr 0.05 1.24 -0.04", "Zr 2.01 -1.25 0.47", "Zr -3.16 -1.39 0.54", "Zr 0.31 -0.90 -2.42", "Zr 2.55 1.72 -2.11", "Zr -0.53 -0.92 2.80", "O -2.29 -1.98 2.42", "O -0.86 0.67 -1.82", "O 0.95 0.24 1.76", "O 1.87 0.20 -3.43", "O 1.02 -2.43 -1.12", "O -1.75 0.60 3.46", "O 0.98 2.91 -1.12", "O -1.85 2.40 -0.21", "O -1.85 -2.78 -0.19", "O -3.72 0.14 -0.85", "O -4.15 0.22 1.77", "O 3.80 -0.17 0.84", "O 4.27 0.61 -1.80"], "next_state_found": {"method": "HSE06", "higher_by_eV": {"HSE06": 0.1}, "net_spin_μB": 0, "structure": "One F lies on a 3-fold site of O, with 3 Zr at 2.18 to 2.29 Å and 6 O at 2.49 to 2.83 Å. A 4-fold site of O is empty, 2.90 Å from the F."}}, {"method": "HSE06", "charge": -2, "stable_for_fermi_levels_eV": null, "net_spin_μB": 1, "structure": "One F lies on a 3-fold site of O, with 3 Zr at 2.13 to 2.27 Å and 3 O at 2.53 to 2.71 Å. A 4-fold site of O is empty, 3.41 Å from the F. Its largest moments, in μB, are 0.20 on Zr and 0.20 on Zr.", "energy_eV": {"HSE06": 341.449}, "of_which_Kumagai_Oba_correction_eV": 0.391}, {"method": "HSE06", "charge": -3, "stable_for_fermi_levels_eV": null, "net_spin_μB": 0, "structure": "One F lies on a 3-fold site of O, with 3 Zr at 2.13 to 2.27 Å and 3 O at 2.52 to 2.71 Å. A 4-fold site of O is empty, 3.40 Å from the F.", "energy_eV": {"HSE06": 346.837}, "of_which_Kumagai_Oba_correction_eV": 0.791}, {"method": "HSE06", "charge": -4, "stable_for_fermi_levels_eV": null, "net_spin_μB": 1, "structure": "One F lies 0.40 Å from a 3-fold site of O, with 3 Zr at 2.15 to 2.35 Å and 5 O at 2.60 to 2.75 Å. A 4-fold site of O is empty, 3.32 Å from the F. Its largest moments, in μB, are 0.57 on Zr, -0.28 on Zr, 0.20 on Zr, 0.20 on Zr and 0.17 on Zr.", "energy_eV": {"HSE06": 352.53}, "of_which_Kumagai_Oba_correction_eV": 1.308}, {"method": "HSE06", "charge": -5, "stable_for_fermi_levels_eV": null, "net_spin_μB": 0, "structure": "One F lies 0.49 Å from a 3-fold site of O, with 3 Zr at 2.17 to 2.38 Å and 6 O at 2.58 to 2.78 Å. A 4-fold site of O is empty, 3.40 Å from the F.", "energy_eV": {"HSE06": 358.371}, "of_which_Kumagai_Oba_correction_eV": 2.085}], "search": {"charges_tried": [-5, -4, -3, -2, -1, 0, 1, 2, 3], "r2SCAN_relaxations_in_the_small_cell": 515, "r2SCAN_relaxations_in_the_main_cell": 56, "HSE06_relaxations": 37}, "host_crystal": {"lattice": "relaxed in r²SCAN", "primitive_cell_Å": ["5.1540 0.0000 -0.0098", "0.0000 5.2256 0.0000", "-0.8618 0.0000 5.2606"], "atoms_Å": ["Zr 0.9036 0.2201 1.5249", "Zr 3.3885 5.0055 3.7259", "Zr 3.8195 2.8328 1.0956", "Zr 0.4727 2.3927 4.1552", "O -0.1904 3.8812 2.7459", "O 4.4826 1.3444 2.5049", "O 4.0516 1.2684 5.1352", "O 0.2405 3.9572 0.1156", "O 1.6574 0.8734 3.4432", "O 2.6348 4.3522 1.8076", "O 2.2039 3.4861 4.4379", "O 2.0883 1.7394 0.8129"], "static_permittivity_in_r2SCAN_xx_yy_zz": [22.5, 21.0, 16.8], "supercells": {"small": {"atoms": 72, "nearest_image_Å": 9.6}, "main": {"atoms": 144, "nearest_image_Å": 12.5, "matrix": [[-1, -2, -1], [1, -2, 1], [-2, 1, 1]], "k_point": [0.23, -0.23, 0.208]}, "large": {"atoms": 288, "nearest_image_Å": 16}}}, "notes_on_the_results": {"notes_with_values_in_HSE06_unless_they_name_another_method": ["In HSE06 the host traps a hole by itself, 0.17 eV from the band's edge, so a further one that a defect holds no more than 0.05 eV deeper isn't counted."]}, "run_times": ["search of many r²SCAN relaxations, four at a time, in the small cell, 14 runs (71 to 72 atoms): 713 to 1,431 s each on 16 vCPUs (AMD EPYC, Intel Xeon).", "r²SCAN relaxation, in the main cell, 61 runs: 39 to 520 s each on 8 vCPUs (AMD EPYC, Intel Xeon).", "HSE06 band edges, in the primitive cell (12 atoms): 15 s on 32 vCPUs (AMD EPYC).", "r²SCAN band edges, in the primitive cell, 2 runs (12 atoms): 4 to 33 s each on 32 vCPUs (AMD EPYC).", "HSE06 relaxation, in the main cell, 38 runs: 6 to 27 s each on one H100.", "r²SCAN relaxation, in the large cell, 8 runs: 4 to 11 s each on one H100.", "PBE0 relaxation, in the main cell, 8 runs: 5 to 18 s each on one H100.", "PBE0 band edges, in the primitive cell (12 atoms): 13 s on 32 vCPUs (AMD EPYC)."]}